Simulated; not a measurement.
{"property": "adsorption energy", "adsorbate": "AlMe3", "adsorbate_name": "trimethylaluminium", "adsorbate_formula": "C3H9Al", "surface": "bare Ru(10-10)", "series": ["Adsorption of the methylaluminium chlorides on bare Ru(10-10), changing the number of Cl", "Adsorption of compounds of Al on bare Ru(10-10), changing the ligands", "Adsorption of the compounds MMe3 on bare Ru(10-10), changing the central atom M"], "definition": "The energy of the slab with one adsorbate, less those of the relaxed clean slab and the free adsorbate, so that a negative one means binding. It has no zero-point, thermal or spin–orbit term.", "method": "Plane-wave PAW DFT, with a dipole correction and Gaussian smearing of 0.2 eV, extrapolated to none. r²SCAN+rVV10 relaxed the slabs at a cutoff of 570 eV with a Γ-centred 3×3 mesh. rev-vdW-DF2 and vdW-DF2 each relaxed the lowest structure and its references again, with no search of its own (so a looser form may be lower in it) and with the slab scaled to its own lattice, at 510 eV (570 for vdW-DF2). The free adsorbate is in a box, at Γ with 0.01 eV of smearing, relaxed from a conformer that the learned potential OrbMol chose. The DFT code's cutoffs are the middle of a smooth edge, and its single points have its search for lower electronic states. The slab's runs have no spin, though r²SCAN+rVV10 would lower the clean one's free energy at this smearing by 0.22 eV by making it magnetic, which is probably an artefact.", "slab": "The slab was cut from the bulk crystal, with 8 atomic layers. The lowest 4 are held at the bulk's places. Its cell has 64 Ru, and one adsorbate on one side, which is 1.09 per nm².", "search": "The learned potential PET-MAD with D3 and another learned potential proposed poses from 240 starts and 48 further moves. DFT took a few steps in 17 trials, and went on to relax 8. The search was for the whole molecule, and didn't look for its reactions, whose products may lie much lower. Whichever whole structure was lowest was relaxed further, with a tolerance of 0.005 eV/Å, and 1 that then reacted was dropped, with any similar ones. Starts were put in contact, so a barrier may lie between the gas and a structure here.", "known_errors": "Against 16 measured energies of NH₃ and small organic molecules on Cu, Ag, Au and Pt, r²SCAN+rVV10 failed our check. It missed them by 0.22 eV on average (31% of their mean), always binding too strongly, and changes between like cases by 0.22 eV (42%). The other methods' errors in the energies were 11% in rev-vdW-DF2, 34% in vdW-DF2 and 55% in RPBE (4 cases). None of those adsorbates had Al. Against the RPA on its own structures, on Cu, Ru, Mo and TiN, r²SCAN+rVV10 bound molecules more strongly by 0.42 eV on average (44%, in 38 cases), and atoms and radicals by 0.45 eV (12%, in 17). rev-vdW-DF2 did so by 21% and 13%. In 70 random cases, two searches that were at least as thorough as this one differed by over 0.05 eV in five (by up to 1.2 eV, or about 50%), and in a sixth only one of them found a minimum with the molecule whole. So a lower structure is missed in a few per cent or more. In 25 cases, 1.3 to 2 times the area moved the energy by 0.02 eV on average (1%), and 0.19 at most. On ten metallic faces two more held layers moved CO's and O's energies by 0.06 eV on average (2%), and by 0.13 at most.", "notes": ["The energies count from a single molecule, but its vapour can be largely dimers or larger clusters, from which it would bind less strongly."], "adsorption_energy_eV": {"r²SCAN+rVV10": -1.07, "rev-vdW-DF2": -0.83, "vdW-DF2": -1.36}, "agreement": "The 3 functionals agree on the sign. They span 0.53 eV, or 50% of r²SCAN+rVV10's value.", "the_same_from_half_of_Al2Me6_eV": {"r²SCAN+rVV10": -0.51, "rev-vdW-DF2": -0.39, "vdW-DF2": -1.15}, "lower_product_from_another_start": {"about": "So in r²SCAN+rVV10 the whole adsorbate is at best metastable. The barrier to this wasn't calculated and may be high, and other products may lie lower.", "binding": "It is split into CH3Al (bonded to the surface's Ru) and 2 × CH3 (bonded to the surface's Ru). Within the adsorbate 2 Al–C bonds opened.", "energy_from_the_same_zero_eV": {"r²SCAN+rVV10": -3.94, "rev-vdW-DF2": -3.57, "vdW-DF2": -2.08}}, "in_r²SCAN+rVV10": {"geometry": {"about": "A bond here is a distance within 0.4 Å of the sum of two covalent radii, or 0.3 Å with H.", "binding": "2 of its C are each bonded to 1 Ru of the surface.", "bonds_to_the_surface": {"adsorbate C (which had bonds to 1 Al and 3 H) to surface Ru": {"ang": [2.58, 2.58], "bond_index_ICOBI": [0.12, 0.12]}}, "height_of_its_lowest_C_over_the_outermost_Ru_ang": 2.59, "its_most_changed_bonds_free_and_adsorbed_ang": {"C–H": [[1.092, 1.117], [1.095, 1.118], [1.095, 1.118], [1.095, 1.117]], "Al–C": [[1.953, 1.942], [1.953, 1.954], [1.953, 1.953]]}, "largest_move_in_the_slab_but_for_H_ang": {"Ru": 0.04}, "shortest_distance_to_its_periodic_images_ang": 5.61}, "parts_of_the_energy_eV": {"straining_the_slab": 0.04, "straining_the_adsorbate": 0.18, "between_its_periodic_images_without_the_slab": 0.0, "joining_the_two_in_those_shapes": -1.29}, "rVV10's_term_within_the_whole_eV": -0.44, "bader_charges_e": {"net_on_the_adsorbate's_atoms": 0.05, "at_its_closest_bonds_before_and_after": {"adsorbate C (which had bonds to 1 Al and 3 H)": [-0.75, -0.81], "surface Ru": [-0.06, 0.02]}}, "dipole_of_the_free_adsorbate_debye": 0.0, "work_function_clean_and_covered_eV": [4.83, 3.71], "d_band_centre_of_the_clean_site_from_the_fermi_level_eV": {"Ru": -1.62}, "other_relaxed_structures": [{"binding": "2 of its C are each bonded to 1 Ru of the surface.", "closest_bonds": ["adsorbate C (which had bonds to 1 Al and 3 H) to surface Ru, 2.60 Å", "adsorbate C (which had bonds to 1 Al and 3 H) to surface Ru, 2.60 Å"], "energy_from_the_same_zero_eV": -1.03}], "structure": {"about": "In Å, from the slab's nearest atom, with z along the outward normal.", "cell_ang": [[10.788, 0.0, 0.0], [-5.394, 8.504, 0.0], [0.0, 0.0, 29.0]], "adsorbate": ["Al -1.38 -0.02 3.73", "C 0.19 -0.01 2.57", "H 0.07 -0.93 1.95", "H 1.21 -0.01 2.96", "H 0.06 0.92 1.96", "C -2.94 -0.01 2.57", "H -2.82 -0.93 1.95", "H -2.81 0.92 1.96", "H -3.96 -0.01 2.95", "C -1.36 -0.07 5.68", "H -1.13 -1.08 6.02", "H -0.59 0.58 6.09", "H -2.32 0.21 6.12"], "nearest_atoms_of_the_slab": ["Ru 0.00 0.00 0.00", "Ru -2.75 0.00 0.00", "Ru 1.33 -2.14 -0.71", "Ru -4.08 -2.14 -0.71", "Ru 1.33 2.14 -0.71", "Ru -4.08 2.14 -0.71", "Ru -1.38 -2.14 -0.71", "Ru -1.38 2.14 -0.71", "Ru -5.44 0.00 -0.04", "Ru 2.69 0.00 -0.04", "Ru -2.73 -4.25 -0.03", "Ru -0.03 -4.25 -0.03", "Ru -0.03 4.25 -0.03", "Ru -2.73 4.25 -0.03"]}}, "as_the_other_functionals_relaxed_it": {"rev-vdW-DF2": {"lattice_longer_by_percent": 0.5, "bond_from_its_C_to_Ru_ang": 2.59}, "vdW-DF2": {"lattice_longer_by_percent": 3.6, "binding": "Its Al is bonded to 3 Ru of the surface; 2 of its C are each bonded to 1 Ru of the surface.", "bond_from_its_Al_to_Ru_ang": 2.58}}, "orbital_levels_from_the_vacuum_eV": {"about": "An empty level within 1.2 eV of the vacuum is left out.", "r²SCAN+rVV10": {"free_adsorbate": {"highest_filled": -6.51}}}, "runs_below": "They are those on the slab with its adsorbate, and any that ran out of memory. The references' had like inputs, and are left out with their warnings. The first steps were stopped after six on purpose, which the DFT code can call a failure.", "run_times": ["relaxations with a learned potential, and not DFT (77 atoms): 21 s on one shared H100.", "search for poses with the learned potential PET-MAD-S 1.6.0 and D3 (77 atoms): 1,678 s on 16 vCPUs (AMD EPYC).", "r²SCAN+rVV10 first steps from several poses in the DFT code, 5 runs (77 atoms): 1,199 to 2,169 s each on 8 vCPUs (AMD EPYC).", "r²SCAN+rVV10 relaxation, 9 runs (77 atoms): 125 to 1,631 s each on 8 vCPUs (AMD EPYC, Intel Xeon).", "run in the DFT code that needed more memory, 3 runs: 50 to 806 s each on 8 vCPUs (AMD EPYC).", "r²SCAN+rVV10 single point, 2 runs (77 atoms): 538 to 565 s each on 16 vCPUs (AMD EPYC, Intel Xeon).", "r²SCAN+rVV10 single point, 2 runs (77 atoms): 391 to 602 s each on 8 vCPUs (AMD EPYC).", "rev-vdW-DF2 relaxation, 2 runs (77 atoms): 234 to 1,126 s each on 8 vCPUs (AMD EPYC).", "rev-vdW-DF2 single point, 2 runs (77 atoms): 158 to 175 s each on 8 vCPUs (AMD EPYC, Intel Xeon).", "vdW-DF2 relaxation, 2 runs (77 atoms): 620 to 1,470 s each on 8 vCPUs (AMD EPYC).", "vdW-DF2 single point, 2 runs (77 atoms): 96 to 243 s each on 8 vCPUs (AMD EPYC)."]}